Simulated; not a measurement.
{"formula": "Sn5SbTe4", "space_group": "I4/m", "property": "Mössbauer parameters", "of": {"nucleus": "119Sn"}, "method": {"name": "r²SCAN+rVV10", "program": "dft", "known_error": "In our tests its isomer shifts missed 27 measured ones by 0.12 mm/s on average, and its splittings were typically a quarter off, and too large for tin(II)."}, "notes": ["The parameters are for atoms at rest. Velocities are for the γ ray of 23.87 keV. The splitting has the sign of eQVzz, for the excited level's tabulated quadrupole moment Q of −132 mb (Stone, IAEA, INDC(NDS)-0833, 2021). A site's number counts its element's sites in the structure's order.", "The isomer shift is against CaSnO₃ or SnO₂, from the density at the nucleus by a straight line that is fitted to the measured shifts of 27 sites. How well it ranks similar crystals hasn't been tested.", "Spin–orbit coupling is left out, which can move the gradients at and beside Sn, Sb and Te. In our tests it moved some heavy elements' by next to nothing, and Bi's in Bi₂Se₃ by over half."], "structure": {"cell": {"a": 9.938, "c": 6.244}, "sites": [["Sn", "2a", 0, 0, 0], ["Sn", "8h", 0.2094, 0.4007, 0], ["Sb", "2b", 0, 0, 0.5], ["Te", "8h", 0.1003, 0.7, 0]], "relaxed_in": "r²SCAN+rVV10", "starting_structure": "a calculated one from the Alexandria database"}, "values": {"sites": {"Sn1": {"isomer_shift_mm_per_s": 3.11, "quadrupole_splitting_mm_per_s": 0.93, "Vzz_1e21_V_per_m2": -11.3, "asymmetry": 0, "Vzz_axis": "along c (towards a neighbouring Sb)"}, "Sn2": {"isomer_shift_mm_per_s": 3.25, "quadrupole_splitting_mm_per_s": 0.44, "Vzz_1e21_V_per_m2": -5.29, "asymmetry": 0.08, "Vzz_axis": "at right angles to c (along its bonds to Sb and Te)"}}, "mean_isomer_shift_mm_per_s": 3.22}, "ground_state": {"method": "r²SCAN+rVV10", "program": "dft", "energy_above_hull_meV_per_atom": 16, "magnetic_order": "none"}, "notes_on_the_results": {"notes": ["By Löwdin's projections, Sn1's valence shell holds 1.78 s and 2.09 p electrons, of which the p orbital along the axis of Vzz holds 0.77 electrons, and the two across it 0.66 each on average; Sn2's valence shell holds 1.82 s and 2.06 p electrons, of which the p orbital along the axis of Vzz holds 0.72 electrons, and the two across it 0.67 each on average. These counts move charge from anions to cations, so they compare only between sites with like neighbours, and to about 0.03 electron. In our tests an imbalance of under 0.2 electron followed the gradient poorly. In a few test crystals an s electron was worth about +3.6 mm/s of shift, and a p electron −0.4."]}, "run_times": {"this_property": ["r²SCAN+rVV10 single point with electric field gradients, 2 runs (10 atoms): 15 s (640 k-points) and 20 s (1,296 k-points) on 16 vCPUs (AMD EPYC).", "r²SCAN+rVV10 single point (10 atoms, 320 k-points): 12 s on 16 vCPUs (AMD EPYC).", "Together these used 13 vCPU-minutes."]}}